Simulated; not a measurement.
{"formula": "C26H14Cl2N2O4", "space_group": "P-1", "property": "band gap", "method": {"name": "HSE06, without phonons or spin–orbit coupling, but for the values that name the coupling", "program": "dft", "known_error": ""}, "notes": ["HSE06's band edges were sought on its k-mesh, at points where the ground state's bands lie at or near their edges, and where its own levels pointed to a narrower gap. So a place that symmetry doesn't fix is usually taken from those bands, and is only rough.", "Coordinates of k are in the reciprocal axes of the conventional cell."], "caution": "The crystal's structure or ground state is in some doubt; see the notes after the results.", "values": {"band_gap_eV": 1.7, "gap_type": "indirect", "valence_top_at": "zone-boundary point k = (0.5, −0.5, 0)", "conduction_bottom_at": "zone-boundary point k = (0.5, 0, 0)", "least_direct_gap_eV": 1.78, "least_direct_gap_at": "near k = (0.38, 0.45, −0.13)", "band_gap_with_spin_orbit_eV": 1.7}, "structure": {"cell": {"a": 6.956, "b": 8.623, "c": 8.666, "alpha": 98.02, "beta": 99.34, "gamma": 95.45}, "sites": [["C", "2i", 0.0038, 0.3819, 0.3623], ["C", "2i", 0.0932, 0.3605, 0.5148], ["C", "2i", 0.0996, 0.4691, 0.652], ["C", "2i", 0.1369, 0.7816, 0.1074], ["C", "2i", 0.1805, 0.8462, 0.265], ["C", "2i", 0.2984, 0.7703, 0.3717], ["C", "2i", 0.3223, 0.5741, 0.1525], ["C", "2i", 0.3545, 0.0669, 0.9089], ["C", "2i", 0.3462, 0.8318, 0.5342], ["C", "2i", 0.3707, 0.6314, 0.3114], ["C", "2i", 0.3894, 0.8837, 0.6745], ["C", "2i", 0.4095, 0.1227, 0.0689], ["C", "2i", 0.4437, 0.9425, 0.8375], ["H", "2i", 0.0478, 0.832, 0.0177], ["H", "2i", 0.1249, 0.9546, 0.3057], ["H", "2i", 0.173, 0.5979, 0.9339], ["H", "2i", 0.2443, 0.1193, 0.8366], ["H", "2i", 0.3361, 0.2144, 0.1256], ["H", "2i", 0.3736, 0.4692, 0.0976], ["H", "2i", 0.4653, 0.5711, 0.3883], ["O", "2i", 0.0016, 0.2903, 0.2382], ["O", "2i", 0.1813, 0.4534, 0.7879], ["N", "2i", 0.2075, 0.6488, 0.0549], ["Cl", "2i", 0.1921, 0.1857, 0.5335]], "relaxed_in": "r²SCAN+rVV10", "starting_structure": "a measured one from the Crystallography Open Database"}, "ground_state": {"method": "r²SCAN+rVV10", "program": "dft", "energy_above_hull_meV_per_atom": 372, "band_gap_eV": 1.06, "magnetic_order": "none"}, "notes_on_the_results": {"notes": ["Spin–orbit coupling doesn't change the gap in r²SCAN on this structure, and so is taken not to change HSE06's.", "The remaining notes are on the crystal's structure and ground state.", "Its volume ends 6% smaller and its cell's a ends 9% shorter than in the measured structure from which it began. The calculation leaves out thermal and zero-point expansion."]}, "run_times": {"this_property": ["HSE06 single point with band energies (48 atoms, 36 k-points, bands at 8 k-points): 36 s on 32 vCPUs (AMD EPYC).", "r²SCAN single point, 2 runs (48 atoms): 6 s (24 k-points) and 21 s (90 k-points) on 16 vCPUs (AMD EPYC).", "r²SCAN single point with band energies, 3 runs (48 atoms, 24 k-points): from 6 s (bands at 15 k-points) to 22 s (bands at 81 k-points) on 16 vCPUs (AMD EPYC), summing to 49 s.", "r²SCAN+SOC single point with band energies (48 atoms, 24 k-points, with a search for the band edges over many further k-points): 25 s on 16 vCPUs (AMD EPYC).", "Together these used 46 vCPU-minutes.", "Of these, the runs added for a study of the band edges with spin–orbit coupling (methods run: r²SCAN, r²SCAN+SOC) used 27 vCPU-minutes.", "A calculation may also rest on runs that weren't added for it."]}}